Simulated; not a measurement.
{"formula": "C17H18OS2", "space_group": "Iba2", "property": "Bader charges", "method": {"name": "r²SCAN+rVV10, with Bader's analysis of the density", "program": "our DFT code", "known_error": "In our tests on over 100 crystals, our DFT code's and VASP's mean charges of an element differed by 0.01 e in the median, and by about 0.3 e at most, in perchlorates, where our DFT code's match a calculation with all the electrons."}, "notes": ["Sites are numbered by element in the order of the structure's list, and are given only where an element's atoms differ by 0.05 e or more.", "A Bader charge is not an oxidation state: in a salt it's usually smaller, and in an alloy it also counts how the atoms share the space.", "Our own script averages the atoms' charges, and gives any maximum of the density on a bond between two like atoms of a non-metal or metalloid to those atoms.", "The remaining notes are on the crystal's structure and ground state.", "In a crystal of molecules, the gap in r²SCAN+rVV10 was typically 35 to 45% narrower than by G₀W₀ in our tests."], "structure": {"cell": {"a": 8.242, "b": 18.806, "c": 9.752}, "sites": [["C", "4a", 0, 0, 0], ["C", "8c", 0.0258, 0.0676, 0.0803], ["C", "8c", 0.0727, 0.4029, 0.7712], ["C", "8c", 0.0817, 0.3317, 0.7331], ["C", "8c", 0.1154, 0.1248, 0.0028], ["C", "8c", 0.1478, 0.4262, 0.8907], ["C", "8c", 0.1686, 0.2838, 0.8132], ["C", "8c", 0.2329, 0.378, 0.9727], ["C", "8c", 0.2561, 0.1932, 0.4328], ["H", "8c", 0.0062, 0.4402, 0.7078], ["H", "8c", 0.0216, 0.3139, 0.6403], ["H", "8c", 0.0557, 0.1363, 0.9056], ["H", "8c", 0.0802, 0.0558, 0.1798], ["H", "8c", 0.122, 0.1732, 0.0638], ["H", "8c", 0.1419, 0.4816, 0.9204], ["H", "8c", 0.1778, 0.2285, 0.7824], ["H", "8c", 0.1887, 0.2303, 0.496], ["H", "8c", 0.2391, 0.1072, 0.9797], ["O", "4a", 0, 0, 0.375], ["S", "8c", 0.182, 0.0938, 0.6309]], "relaxed_in": "r²SCAN+rVV10", "starting_structure": "a measured one from the Crystallography Open Database"}, "values": {"mean_charges_e": {"C": 0.01, "H": 0.05, "O": -1.21, "S": 0.03}, "charges_of_unlike_sites_e": {"C1": 1.01, "C2": -0.08, "C3": -0.04, "C4": -0.04, "C5": 0.0, "C6": -0.02, "C7": -0.04, "C8": -0.16, "C9": -0.03, "H1": 0.05, "H2": 0.05, "H3": 0.04, "H4": 0.11, "H5": 0.02, "H6": 0.06, "H7": 0.07, "H8": 0.06, "H9": 0.02}, "mean_basin_volumes_Å3": {"C": 10.7, "H": 6.9, "O": 16.0, "S": 25.7}}, "ground_state": {"method": "r²SCAN+rVV10", "program": "our DFT code", "energy_above_hull_meV_per_atom": 147, "magnetic_order": "none"}, "run_times": {"this_property": ["Our DFT code, r²SCAN+rVV10 single point with Bader charges (76 atoms, 48 k-points): 46 s on 16 vCPUs (AMD EPYC)."]}}